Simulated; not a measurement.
{"formula": "HfCr2", "space_group": "Fd-3m", "property": "surface energy and work function", "of": {"face": "(1 0 0)", "termination": "half a plane of Cr, with Hf at 0.93 Å beneath it as cut"}, "method": {"name": "r²SCAN on a slab", "program": "dft", "known_error": "In our r²SCAN tests on four faces of Fe and Ni, work functions were 0.25 to 1.0 eV too low, and Fe's mean surface energy matched measurement; other magnets' are untested."}, "notes": ["The slab was started in the crystal's magnetic order, and no other was tried at the face.", "The surface stress is rough: in our test on one face of a metal, it went from 0.8 to 1.9 N/m with the mesh and the thickness.", "The moments are sizes, for each element's outermost atoms, however deep those lie. Each is within a sphere whose radius is about 0.4 of its atom's shortest bond, so a change in that bond at the face changes the value by that alone.", "The cut leaves half of one plane on each side, and a face that ends in a whole plane can have very different values.", "The cut breaks 39.4 Hf–Cr (2.94 to 3.05 Å), 15.8 Cr–Cr (2.55 to 2.60 Å) and 7.9 Hf–Hf (3.13 Å) bonds per nm², for the two new faces together.", "The slab is bare and stoichiometric. A learned potential (PET-OMat) chose its cut and starting positions, from which r²SCAN relaxed it. A reconstruction may have been missed, and no other thickness was tried.", "The values leave out spin–orbit coupling.", "The remaining notes are on the crystal's structure and ground state.", "r²SCAN puts the magnetic metals Cr, Fe and Co too low in energy beside many of their compounds, so one that has been made can seem unstable, most of all where that element is among its competing phases.", "r²SCAN can give a metal moments that are too large, or that the real one lacks, and can choose the wrong order."], "caution": "The crystal's structure or ground state is in some doubt; see the notes after the results.", "values": {"surface_energy_J_per_m2": 2.32, "work_function_eV": 3.97, "tensile_surface_stress_averaged_over_directions_N_per_m": -0.2, "outer_atoms_move_out_from_slab_middle_A": {"Cr": 0.04}, "moment_within_spheres_of_topmost_atoms_μB": {"Cr": 3.24}, "their_moment_within_spheres_in_the_crystal_μB": {"Cr": 2.1}}, "structure": {"origin_choice": 2, "cell": {"a": 7.223}, "sites": [["Hf", "8a", 0.125, 0.125, 0.125], ["Cr", "16d", 0.5, 0.5, 0.5]], "relaxed_in": "r²SCAN", "starting_structure": "a calculated one from the Materials Project", "slab": {"atoms": 48, "thickness_A": 14.8, "surface_cell": {"a": 5.04, "b": 10.07, "gamma": 90.0}}}, "ground_state": {"method": "r²SCAN", "program": "dft", "energy_above_hull_meV_per_atom": 85, "magnetic_order": "antiferromagnetic"}, "notes_on_the_results": {"notes": ["Another cut of this face gives 2.37 J/m², as the mean of its two sides.", "The remaining notes are on the crystal's structure and ground state.", "In its magnetic order, a distortion strains the crystal by up to 2.7% and shifts atoms by up to 0.03 Å, which is averaged out in the structure that is given."]}, "run_times": {"this_property": ["The learned potential PET-OMat, first guess at the structure, which DFT may not use (12 atoms): 11 s on 4 vCPUs (Intel Xeon).", "The learned potential PET-OMat, screening and relaxations of candidate slabs, 4 runs (at most 96 atoms): from 47 s (1 face) to 5.1 min (7 faces) on 16 vCPUs (AMD EPYC), summing to 10 min.", "r²SCAN relaxation in a fixed cell, 6 runs (spin-polarised, cell with vacuum): from 4.6 min (24 atoms, 64 k-points, 8 steps) to 14 min (72 atoms, 24 k-points, 9 steps) on 16 vCPUs (AMD EPYC), summing to 55 min.", "r²SCAN relaxation in a fixed cell (72 atoms, 20 k-points, spin-polarised, cell with vacuum, 8 steps): 12 min on 32 vCPUs (AMD EPYC).", "r²SCAN single point, 12 runs (spin-polarised): from 40 s (12 atoms, 1,089 k-points) to 13 min (72 atoms, 42 k-points, cell with vacuum) on 16 vCPUs (AMD EPYC), summing to 64 min.", "r²SCAN single point, 2 runs (12 atoms, spin-polarised): 6 s (1,144 k-points) and 8 s (1,232 k-points) on one H100 GPU.", "Together these used 41 vCPU-hours and 15 s of an H100.", "These runs were for 7 cuts of its faces together."]}}